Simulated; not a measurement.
{"formula": "SrPbMnBr6", "space_group": "P-31c", "property": "band gap", "method": {"name": "HSE06, without phonons or spin–orbit coupling, but for the values that name the coupling", "program": "dft", "known_error": "In our tests on 44 magnetic insulators of 3d metals, HSE06 missed the measured gap, mostly an edge of absorption, by 0.7 eV on average, and was usually too wide."}, "notes": ["Excitations within a partly filled d shell can absorb light far below this gap.", "That is with the moments along c, and is only an estimate, since a magnet's band edges may be other states in the two methods.", "The remaining notes are on the crystal's structure and ground state.", "r²SCAN+U+rVV10 can choose the wrong magnetic order, or give one to a crystal that really has none."], "values": {"band_gap_eV": 4.06, "gap_type": "direct", "valence_top_at": "H", "conduction_bottom_at": "H", "least_direct_gap_eV": 4.06, "band_gap_with_spin_orbit_eV": 3.26, "sizes_of_the_largest_moments_within_atomic_spheres_μB": {"Mn": 4.57}}, "structure": {"cell": {"a": 7.315, "c": 12.768}, "sites": [["Sr", "2c", "1/3", "2/3", 0.25], ["Pb", "2b", 0, 0, 0], ["Mn", "2d", "2/3", "1/3", 0.25], ["Br", "12i", 0.0344, 0.3663, 0.6265]], "relaxed_in": "r²SCAN+U+rVV10 (U = 1.7 eV on Mn)", "starting_structure": "a calculated one from the Alexandria database"}, "ground_state": {"method": "r²SCAN+U+rVV10", "program": "dft", "energy_above_hull_meV_per_atom": 56, "band_gap_eV": 3.53, "band_gap_with_spin_orbit_eV": 2.73, "magnetic_order": "antiferromagnetic"}, "notes_on_the_results": {"notes": ["The gap with spin–orbit coupling is HSE06's, less the 0.80 eV that the coupling takes from the gap in r²SCAN+U+rVV10 on this structure.", "The remaining notes are on the crystal's structure and ground state.", "The spins lie 7.3 Å or more apart and hardly couple, so they would be paramagnetic at all but the lowest temperatures."]}, "run_times": {"this_property": ["HSE06 single point with band energies (18 atoms, 12 k-points, bands at 4 k-points, spin-polarised): 97 s on 16 vCPUs (Intel Xeon)."]}}